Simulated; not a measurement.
{"formula": "GeSb4S7", "space_group": "P2_1/m", "property": "point defect", "of": {"defect": "Ga on Ge's site"}, "method": {"name": "DD-RSH-CAM supercell at one k-point, with the atoms held where r²SCAN+rVV10 left them after a search in PBEsol, and corrected for its size", "program": "VASP 6.6.1, with our DFT code for the band gap and the permittivities, and pydefect 0.10.1 for the correction", "known_error": "Seventeen donors' levels were 0.19 eV from measured ones on average, but the six deeper than 0.1 eV were 0.4 off and the worst 1.7."}, "notes": ["Charges from +1 to −1 were calculated, in a supercell of 72 atoms whose images lie 11.3 Å apart. There, at one mean-value k-point, away from Γ, VASP relaxed nine defect structures with PBEsol, and then, with r²SCAN+rVV10, the best at each charge that the defect held. A relaxation stops, often at its first step in the second functional, once it is predicted to gain under 4 meV more in the first or 8 meV in the second, and that gain is counted. One that runs out of steps may have up to 50 meV left. The size correction (after Kumagai and Oba) uses a static permittivity of 11 to 90 by axis.", "VASP then ran DD-RSH-CAM on four of the defect's structures and on the perfect cell, with the atoms held. Those are the states that were stable in r²SCAN or might become so, and the hybrid hasn't tested any other charge. The valence-band top is the perfect cell's highest level, moved by r²SCAN's step from its k-point to the true top, and the gap of 1.6 eV is DD-RSH-CAM's by our DFT code. These values leave out spin–orbit coupling, which narrows the ground state's gap by 0.03 eV. DD-RSH-CAM's share of exact exchange falls from 100% at short range to 9% at long range, which is the inverse of the crystal's electronic permittivity, and is half way between at 0.4 Å.", "Only the nearest neighbours are listed, so longer bonds may be left out.", "The remaining notes are on the crystal's structure and ground state.", "The gap in r²SCAN+rVV10 is typically 20 to 30% too narrow, by our tests."], "caution": "The crystal's structure or ground state is in some doubt; see the notes after the results.", "values": {"host_band_gap_eV": 1.6, "stable_charges": [1, -1], "transition_levels": [{"charges": "+1/-1", "above_valence_band_eV": 1.06, "below_conduction_band_eV": 0.54}]}, "structure": {"cell": {"a": 11.343, "b": 3.814, "c": 13.97, "beta": 104.97}, "sites": [["Ge", "2e", 0.1377, 0.25, 0.2924], ["Sb", "2e", 0.4245, 0.25, 0.8759], ["Sb", "2e", 0.555, 0.25, 0.613], ["Sb", "2e", 0.8378, 0.25, 0.0272], ["Sb", "2e", 0.8479, 0.25, 0.4515], ["S", "2e", 0.0099, 0.25, 0.6088], ["S", "2e", 0.026, 0.25, 0.8923], ["S", "2e", 0.261, 0.25, 0.4617], ["S", "2e", 0.3926, 0.25, 0.0434], ["S", "2e", 0.5409, 0.25, 0.3172], ["S", "2e", 0.7386, 0.25, 0.7524], ["S", "2e", 0.7467, 0.25, 0.1744]], "relaxed_in": "r²SCAN+rVV10", "starting_structure": "a guess, made by putting other elements into another crystal's structure, and relaxing or resizing it with learned potentials"}, "ground_state": {"method": "r²SCAN+rVV10", "program": "our DFT code", "energy_above_hull_meV_per_atom": 25, "magnetic_order": "none"}, "notes_on_the_results": {"notes": ["As the Fermi level rises through the gap, the defect's charge goes from +1 to −1. (+1/−1) lies 1.06 eV above the valence-band top and 0.54 eV below the conduction-band bottom. It takes more than one electron at once (negative U), and there the charge 0 lies 0.13 eV higher.", "Counting from the valence-band top, the study from r²SCAN+rVV10's energies, in HSE06's gap of 1.6 eV, has (+1/−1) at 0.96 eV. That puts (+1/−1) 0.67 eV below HSE06's conduction-band bottom.", "At a charge of −1, it has 7 S at 2.71 to 3.14 Å, where Ge had 5 S at 2.42 to 3.09 Å, and lies 0.3 Å off the site. At a charge of +1, it has 4 S at 2.26 to 2.55 Å, where Ge had 3 S at 2.42 to 2.54 Å, and lies 0.6 Å off the site.", "The remaining notes are on the crystal's structure and ground state.", "Learned potentials relaxed some other structures of this formula and put them higher, and DFT didn't calculate them, so one may still be lower."]}, "run_times": {"this_property": ["Our DFT code, r²SCAN DFPT permittivity and Born charges with their ground state (24 atoms, 42 k-points, further k-points of its own for the field's response): 2.0 min on 16 vCPUs (AMD EPYC).", "Our DFT code, RPA@r²SCAN dielectric matrix at one q-point with its ground state (24 atoms, 2 k-points, 2,436 empty bands, 100 eV screening cutoff): 2.2 min on 16 vCPUs (AMD EPYC).", "Our DFT code, DD-RSH-CAM single point (24 atoms, 30 k-points): 5.3 min on 32 vCPUs (AMD EPYC).", "Our DFT code, DD-RSH-CAM's screened stand-in single point with band energies (24 atoms, 30 k-points, bands at 4 k-points): 5.4 min on 32 vCPUs (AMD EPYC).", "Our DFT code, r²SCAN single point (24 atoms, 18 k-points): 16 s on 4 vCPUs (AMD EPYC).", "Our DFT code, r²SCAN single point (24 atoms, 72 k-points): 10 s on 16 vCPUs (AMD EPYC).", "Our DFT code, r²SCAN single point with band energies, 3 runs (24 atoms): from 12 s (42 k-points, bands at 4 k-points) to 15 s (18 k-points, bands at 26 k-points) on 16 vCPUs (AMD EPYC), summing to 42 s.", "Our DFT code, HSE06 single point with band energies (24 atoms, 30 k-points, bands at 4 k-points): 5.1 min on 32 vCPUs (AMD EPYC).", "Our DFT code, r²SCAN DFPT Γ-point phonons, permittivity and Born charges with their ground state (24 atoms, 42 k-points, further k-points of its own for the field's response): 3.6 min on 16 vCPUs (AMD EPYC).", "Our DFT code, r²SCAN DFPT Γ-point phonons with their ground state (24 atoms, 160 k-points): 11 min on 16 vCPUs (AMD EPYC).", "pydefect, finite-size charge corrections, 13 runs: 2 to 5 s each on 4 vCPUs, summing to 41 s.", "Its runs, timed or not, include those on the perfect crystal, and the semilocal search for the defect's structures."]}}